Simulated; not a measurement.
{"formula": "Sc3InS6", "space_group": "R3", "property": "point defect", "of": {"defect": "S on In's site"}, "method": {"name": "r²SCAN supercell at one k-point, searched from several starting structures in PBEsol, corrected for its size, and set against HSE06's band edges", "program": "VASP 6.6.1, with our DFT code for the band edges and the permittivity, and pydefect 0.10.1 for the correction"}, "notes": ["Charges from +3 to −1 were calculated, in a supercell of 50 atoms whose images lie 9.5 Å apart. There, at one mean-value k-point, away from Γ, VASP relaxed 19 defect structures with PBEsol, and then, with r²SCAN, the best at each charge that the defect held. A relaxation stops, often at its first step in the second functional, once it is predicted to gain under 4 meV more in the first or 8 meV in the second, and that gain is counted. One that runs out of steps may have up to 50 meV left. The size correction (after Kumagai and Oba) uses a static permittivity of 20 to 23 by axis.", "The remaining notes are on the crystal's structure and ground state.", "The gap in r²SCAN is typically 20 to 30% too narrow, by our tests."], "caution": "Some of these results are doubtful; see the notes after them.", "structure": {"cell": {"a": 6.495, "c": 17.626}, "sites": [["Sc", "3a", 0, 0, 0], ["Sc", "3a", 0, 0, 0.1958], ["Sc", "3a", 0, 0, 0.5049], ["In", "3a", 0, 0, 0.7017], ["S", "9b", 0.0015, 0.69, 0.5972], ["S", "9b", 0.0107, 0.3102, 0.0975]], "relaxed_in": "r²SCAN", "starting_structure": "a calculated one from the Alexandria database"}, "values": {"host_band_gap_eV": 2.4, "stable_charges": [1, 0, -1], "transition_levels": [{"charges": "+1/0", "above_valence_band_eV": 0.94, "below_conduction_band_eV": 1.46}, {"charges": "0/-1", "above_valence_band_eV": 0.97, "below_conduction_band_eV": 1.43}], "formation_energy_with_fermi_level_at_valence_band_top_eV": {"+1": 1.2, "0": 2.14, "-1": 3.11}, "formation_energy_with_fermi_level_in_mid_gap_eV": 1.91, "growth_for_these_energies": {"favours_the_defect": "most", "chemical_potentials_from_elements_at_0_K_eV": {"S": 0.0, "In": -1.92}, "in_equilibrium_with": ["the phases into which the crystal would decompose, in its place", "elemental S", "solid In₂S₃ from the Materials Project"]}, "opposite_growth": {"chemical_potentials_from_elements_at_0_K_eV": {"S": -1.03, "In": -0.38}, "in_equilibrium_with": ["the phases into which the crystal would decompose, in its place", "solid In₂S₃ from the Materials Project", "solid InS from the Materials Project"], "adds_to_formation_energy_eV": 2.57}, "unpaired_electrons": {"+1": 0, "0": 1, "-1": 0}, "capture_of_a_carrier": {"charge_before": 0, "captures": "electron", "zero_phonon_line_eV": 1.43, "relaxation_energy_eV": 0.65, "mean_phonon_energy_meV": 23, "huang_rhys_factor": 28.8, "classical_barrier_to_nonradiative_capture_eV": 0.23, "emission_peak_if_radiative_eV": 0.78, "emission_width_at_300_K_eV": 0.45}}, "ground_state": {"method": "r²SCAN", "program": "our DFT code", "energy_above_hull_meV_per_atom": 45, "magnetic_order": "none"}, "notes_on_the_results": {"notes": ["Aligned by the mean electrostatic potential, HSE06's valence-band top lies 0.33 eV below r²SCAN's, and its conduction-band bottom 0.28 eV above r²SCAN's, whose gap is 1.80 eV with the supercell's settings. Unless it is said below, a deep level stays put while those edges move, so its depth changes by that edge's shift.", "At a charge of +1, it has 3 S at 2.13 to 2.21 Å, where In had 6 S at 2.56 to 2.73 Å (of which 3 S are now 3.03 to 3.08 Å away), and lies 0.4 Å off the site. At a charge of 0, with one unpaired electron and 64% of the atoms' spin on two S, it has 3 S at 2.07 to 2.76 Å, where In had 6 S at 2.56 to 2.73 Å (of which 3 S are now 3.16 to 3.33 Å away), and lies 0.6 Å off the site. At a charge of −1, it has 3 S at 2.13 to 2.72 Å, where In had 6 S at 2.56 to 2.73 Å (of which 3 S are now 3.65 to 3.78 Å away), and lies 1.2 Å off the site.", "These energies put the crystal 45 meV per atom above its competing phases of other formulas, so it is taken as level with them, which narrows the chemical potentials' range or fixes them.", "At a charge of 0 the defect can capture an electron from the conduction-band bottom, which frees 1.43 eV. The atoms then move, by 3.9 amu^½ Å in mass-weighted distance, and give 0.65 eV to phonons, so the emission peaks at 0.78 eV. Of that relaxation, 0.13 eV is the correction for the cell's size, mostly for the ions' polarisation beyond it. The motion and its forces are only those within the cell. By the forces that set off that motion, the phonons' mean energy is 23 meV, and so the Huang–Rhys factor is 29. That makes the band 0.29 eV wide at half its height in the cold, and 0.45 eV at 300 K. The two states' parabolas cross 0.23 eV up, which is the classical barrier to capture without light. Any error in HSE06's gap passes into these energies. Stiff modes rule the phonons' mean energy, so the Huang–Rhys factor is a lower bound. In our tests in GaN, this method's emission peaks were 0.15 to 0.9 eV too low.", "The charge 0 is stable by only 0.02 eV, which is within this method's error, so it may not be stable at all. Only the nearest neighbours are listed, so longer bonds may be left out. HSE06 often makes so wide a gap too narrow, by a few tenths of an eV or, in the widest, by over 2 eV, so levels may lie further from one edge or both than is given, and one just inside the true gap may be missed. The edges' error also passes into the formation energies of charged states, and of those with a shallow or localised carrier."], "on_the_method": {"known_error": "This sort of defect wasn't checked systematically, but donors' levels deeper than 0.1 eV were 0.4 eV from measured ones on average, and anion vacancies' 0.6 eV; formation energies were 0.5 eV off for Schottky and Frenkel pairs, nearly all in halides, and a like calculation of neutral oxygen vacancies was 0.8 eV off."}}, "run_times": {"this_property": ["Our DFT code, r²SCAN single point (10 atoms, 50 k-points): 7 s on 4 vCPUs (Intel Xeon 6975P-C).", "Our DFT code, HSE06 single point with band energies (10 atoms, 50 k-points, bands at 2 k-points): 57 s on 16 vCPUs (AMD EPYC).", "Our DFT code, r²SCAN single point with band energies (10 atoms, 98 k-points, bands at 4 k-points): 12 s on 4 vCPUs (Intel Xeon Platinum 8259CL).", "Our DFT code, r²SCAN DFPT Γ-point phonons, permittivity and Born charges with their ground state (10 atoms, 81 k-points, further k-points of its own for the field's response): 5 s on one H100 GPU.", "pydefect, finite-size charge corrections, 26 runs: 2 to 3 s each on 4 vCPUs (AMD EPYC), summing to 61 s.", "Its runs, timed or not, include those on the perfect crystal, and any on an element, but not those behind its hull of competing phases."]}}